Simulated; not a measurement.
{"formula": "C22H16AgN2O8S8", "space_group": "P-1", "property": "optical response and colour of a metal", "method": {"name": "r²SCAN+rVV10", "program": "dft", "known_error": "In our tests on 21 metals, its reflectance near 633 nm missed the measured one by 4 percentage points in the median, but by 19 to 28 in copper, TiN and AuAl₂, and in an earlier test by 38 in VN."}, "notes": ["The spectrum is that of independent particles, without local fields or spin–orbit coupling. The free electrons' damping isn't calculated, but taken as 0.1 eV. The transitions between bands are smeared by 0.1 eV, and their lifetimes, which would smooth peaks and dips, are left out.", "A reflectance is a flat surface's at normal incidence, and the colour is that of its mirror reflection in daylight. They and ε are means over polarisations. The film is free-standing and has that mean ε, and the sunlight is AM1.5G. The sphere is far smaller than the wavelength, and a value for a range is a mean over photon energy. The dip is the lowest clear local minimum from 390 to 750 nm, and its place is only rough.", "The lowest plasmon is taken as the first energy at which ε₁ rises through zero with an ε₂ under 2, or under 5 if that zero is sharp. The strongest peak of energy loss can lie far higher."], "values": {"unscreened_plasma_energy_of_free_electrons_eV": 0.92, "least_unscreened_plasma_energy_over_polarisations_eV": 0.0, "polarisation_of_plasmon_and_onset": "in the direction in which the crystal conducts best", "lowest_plasmon_eV": 0.67, "interband_onset_eV": 3.09, "width_of_clear_window_above_plasmon_eV": 2.42, "reflectance_percent": {"450 nm": 14, "550 nm": 12, "633 nm": 9, "650 nm": 8}, "permittivity_at_633_nm": {"ε1": 3.3, "ε2": 0.08}, "dip_in_reflectance": {"wavelength_nm": 690, "reflectance_percent": 6}, "interband_ε2": {"0.5 eV": 0.35, "0.75 eV": 0.37, "1 eV": 0.01, "1.25 eV": 1.2, "1.5 eV": 2.5, "2 eV": 0.05, "3 eV": 0.87, "5 eV": 1.4}, "colour_CIELAB": {"L*": 41, "a*": -8, "b*": -6, "C*": 10}, "sunlight_absorbed_by_an_opaque_piece_percent": 87, "daylight_through_a_10_nm_film_percent": 93, "width_of_hyperbolic_range_eV": 0.31, "absorption_of_a_small_sphere_in_water_um2_per_um3": {"400 to 700 nm": 4.1, "700 to 1350 nm": 3.0}, "mean_interband_ε2_from_800_to_2500_nm": 0.86}, "structure": {"cell": {"a": 3.944, "b": 10.092, "c": 16.586, "alpha": 96.95, "beta": 91.42, "gamma": 98.38}, "sites": [["Ag", "1a", 0, 0, 0], ["C", "2i", 0.053, 0.8052, 0.9631], ["C", "2i", 0.3646, 0.64, 0.2623], ["C", "2i", 0.3589, 0.1615, 0.3554], ["C", "2i", 0.4047, 0.1191, 0.2169], ["C", "2i", 0.4185, 0.593, 0.124], ["C", "2i", 0.4181, 0.243, 0.7374], ["C", "2i", 0.4297, 0.7204, 0.6446], ["C", "2i", 0.4502, 0.2703, 0.218], ["C", "2i", 0.4792, 0.7441, 0.1248], ["C", "2i", 0.4857, 0.7328, 0.412], ["C", "2i", 0.5001, 0.75, 0.4952], ["O", "2i", 0.2269, 0.0799, 0.2879], ["O", "2i", 0.2358, 0.5577, 0.1953], ["O", "2i", 0.3056, 0.1911, 0.8049], ["O", "2i", 0.3322, 0.665, 0.7119], ["N", "2i", 0.0772, 0.692, 0.9458], ["H", "2i", 0.2045, 0.3077, 0.2222], ["H", "2i", 0.244, 0.0688, 0.1644], ["H", "2i", 0.2375, 0.7849, 0.1275], ["H", "2i", 0.2554, 0.5438, 0.0719], ["H", "2i", 0.3404, 0.4485, 0.8755], ["H", "2i", 0.3488, 0.9183, 0.783], ["H", "2i", 0.385, 0.2288, 0.9285], ["H", "2i", 0.4201, 0.6988, 0.8353], ["S", "2i", 0.2401, 0.5929, 0.356], ["S", "2i", 0.2595, 0.1086, 0.4492], ["S", "2i", 0.2786, 0.6323, 0.5509], ["S", "2i", 0.289, 0.1501, 0.6436]], "relaxed_in": "r²SCAN+rVV10", "starting_structure": "a measured one from the Crystallography Open Database"}, "ground_state": {"method": "r²SCAN+rVV10", "program": "dft", "energy_above_hull_meV_per_atom": 417, "magnetic_order": "none"}, "notes_on_the_results": {"notes": ["The free electrons' plasma energy is 0.92 eV (1.4 at 28° from b, 0.8 at 19° from a and 0.0 perpendicular to the ab plane). The plasmon is given for light polarised in the direction in which the crystal conducts best. With the transitions between bands, the lowest plasmon lies at 0.67 eV, where that polarisation's ε₁ rises through zero and ε₂, with the free electrons' part, is 0.63.", "Up to 8 eV, the mean ε₂ of the transitions between bands has 5 peaks, of which the lowest in energy and the most prominent are 0.46 at 0.6 eV, 2.6 at 1.5 eV, 1.9 at 2.6 eV and 3.6 at 5.4 eV. For light polarised in the direction in which the crystal conducts best, the ε₂ of the transitions between bands first reaches 1 at 3.09 eV. It stays under 1 from the plasmon up to 3.09 eV, which is a clear window of 2.42 eV.", "At 633 nm, depending on the polarisation, the reflectance runs from 6 to 11%, a contrast of 5 points.", "Between 0.5 and 5 eV, a small sphere of it in water absorbs with its most prominent peak at 1.69 eV, where its cross-section for each volume is 9.9 μm² per μm³ and ε is −0.33 + 3.4i for the polarisation that absorbs most. The sphere's plasmon needs ε₁ near −3.5 and a small ε₂.", "From 0.3 eV, the lowest energy that is looked at, to 0.61 eV the crystal is hyperbolic: ε₁ is negative for one polarisation and positive for another, and in both larger in size than ε₂. The loss matters least at 0.38 eV, where ε is −8.3 + 3.2i at 26° from b and 6.8 + 0.63i perpendicular to the ab plane. Its upper end is set by the negative ε₁, and just beyond it ε is −0.66 + 0.78i at 23° from b.", "The remaining notes are on the crystal's structure and ground state.", "The ground state's Fermi level lies about 0.6 eV above a gap of about 0.6 eV, with 3 electrons between them for every 57 atoms, and about 0.4 eV below a gap of about 1.0 eV, with 1 hole between them for every 57 atoms."]}, "run_times": {"this_property": ["r²SCAN+rVV10 single point with independent-particle optics (57 atoms, 108 k-points, 54-point k-mesh for the optics, 325 bands, k·p interpolation between the k-points): 4.6 min on 16 vCPUs (Intel Xeon)."]}}